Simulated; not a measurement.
{"formula": "Ti7Zn", "space_group": "I4/mmm", "property": "electric field gradients and quadrupole couplings", "method": {"name": "r²SCAN", "program": "dft", "known_error": "In our tests on 74 crystals, none a known magnet or with a U, 83 quadrupole couplings lay typically 10% from the measured ones, but small ones can be far off, and in four salts with nearly degenerate d orbitals Fe's Mössbauer splittings were mostly 1.6 to 3 times too large."}, "notes": ["The gradients are for atoms at rest. Vzz is the tensor's principal value of largest size. A coupling is the size of eQVzz/h, for the isotope's tabulated quadrupole moment Q (Stone, IAEA, INDC(NDS)-0833, 2021). A site's number counts its element's sites in the structure's order.", "The remaining notes are on the crystal's structure and ground state.", "r²SCAN can give a metal moments that are too large, or that the real one lacks, and can choose the wrong order."], "caution": "Some of these results are doubtful; see the notes after them.", "values": {"sites": {"Ti1": {"Vzz_1e21_V_per_m2": -0.88, "asymmetry": 0.3, "isotope": "49Ti", "quadrupole_coupling_size_MHz": 5.28, "highest_NQR_line_MHz": 1.12}, "Ti2": {"Vzz_1e21_V_per_m2": -1.03, "asymmetry": 0.15, "isotope": "49Ti", "quadrupole_coupling_size_MHz": 6.14, "highest_NQR_line_MHz": 1.31}, "Ti3": {"Vzz_1e21_V_per_m2": 0.35, "asymmetry": 0.71, "isotope": "49Ti", "quadrupole_coupling_size_MHz": 2.09, "highest_NQR_line_MHz": 0.423}, "Zn": {"Vzz_1e21_V_per_m2": 1.93, "asymmetry": 0.16, "Vzz_axis": "along c", "isotope": "67Zn", "quadrupole_coupling_size_MHz": 5.7, "highest_NQR_line_MHz": 1.7}}}, "structure": {"cell": {"a": 4.064, "c": 16.296}, "sites": [["Ti", "2a", 0, 0, 0], ["Ti", "4e", 0, 0, 0.2485], ["Ti", "8g", 0, 0.5, 0.1243], ["Zn", "2b", 0, 0, 0.5]], "relaxed_in": "r²SCAN", "starting_structure": "a calculated one from the Alexandria database"}, "ground_state": {"method": "r²SCAN", "program": "dft", "energy_above_hull_meV_per_atom": 44, "magnetic_order": "antiferromagnetic"}, "notes_on_the_results": {"notes": ["At Ti1, Ti2 and Ti3, a coarser mesh of k-points may change the gradient by up to a quarter, or by 0.04 × 10²¹ V/m² where it is small.", "The gradients are those of the magnetic state, whose order, uneven filling of the orbitals or slight distortion can give a site a gradient or an asymmetry that the structure's symmetry forbids. Where it makes a site's atoms differ, the largest is given. Vzz runs from −0.27 to +0.35 at Ti3. An NQR line leaves out the hyperfine field of that order, which would split it.", "The remaining notes are on the crystal's structure and ground state.", "In its magnetic order, a distortion strains the crystal by up to 0.2%, which is averaged out in the structure that is given."]}, "run_times": {"this_property": ["r²SCAN single point with electric field gradients, 2 runs (16 atoms, spin-polarised): 1.7 min (405 k-points) and 2.7 min (756 k-points) on 16 vCPUs (AMD EPYC)."]}}